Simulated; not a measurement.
{"formula": "KGaAs2O7", "space_group": "P-1", "property": "elastic stiffness", "method": {"name": "r²SCAN, from the stresses under strains of about 1% with the atoms relaxed, at 0 K", "program": "dft", "known_error": "In our tests of r²SCAN on semiconductors and insulators without moments, the bulk modulus was typically 6% from the measured one (167 crystals), and the shear modulus 4%, mostly too high (57)."}, "notes": ["The constants are the independent ones, in Voigt's notation, with x along a and y in the plane of a and b.", "The first three moduli are a polycrystal's, as Hill's means of Reuss's and Voigt's bounds, and they give the sound speeds and the Debye temperature. The hydrostatic bulk modulus is a single crystal's, in the limit of zero pressure. The minimum conductivity is Cahill's estimate of what vibrations alone would carry in the same solid fully disordered, at high temperature, and isn't the crystal's.", "An elastically stable crystal can still have unstable vibrations.", "The remaining notes are on the crystal's structure and ground state.", "The gap in r²SCAN is typically 20 to 30% too narrow, by our tests."], "structure": {"cell": {"a": 6.293, "b": 6.381, "c": 8.195, "alpha": 96.24, "beta": 104.06, "gamma": 103.8}, "sites": [["K", "1a", 0, 0, 0], ["K", "1b", 0, 0, 0.5], ["Ga", "2i", 0.3757, 0.6926, 0.2242], ["As", "2i", 0.1735, 0.4652, 0.8096], ["As", "2i", 0.4829, 0.2457, 0.3343], ["O", "2i", 0.0913, 0.6964, 0.2807], ["O", "2i", 0.208, 0.6513, 0.9788], ["O", "2i", 0.2318, 0.6157, 0.6477], ["O", "2i", 0.3112, 0.3767, 0.2225], ["O", "2i", 0.334, 0.2895, 0.83], ["O", "2i", 0.4272, 0.0025, 0.213], ["O", "2i", 0.4476, 0.2363, 0.5286]], "relaxed_in": "r²SCAN", "starting_structure": "a measured one from the Crystallography Open Database"}, "values": {"bulk_modulus_GPa": 53.9, "shear_modulus_GPa": 37.8, "young_modulus_GPa": 92.0, "poisson_ratio": 0.22, "elastically_stable": true, "elastic_constants_GPa": {"C11": 128, "C12": 44.4, "C13": 18.7, "C22": 122, "C23": 24.2, "C33": 94.2, "C44": 38.7, "C55": 32.1, "C66": 42.8, "C14": 2.1, "C15": 3.9, "C16": 3.0, "C24": 16.8, "C25": -2.3, "C26": -19.0, "C34": 12.4, "C35": -11.0, "C36": -9.7, "C45": -4.5, "C46": -3.9, "C56": -0.2}, "density_g_per_cm3": 4.03, "hydrostatic_bulk_modulus_GPa": 50.1, "bulk_modulus_bounds_GPa": [50.1, 57.7], "shear_modulus_bounds_GPa": [35.8, 39.9], "universal_anisotropy_index": 0.72, "bulk_over_shear_modulus": 1.42, "young_moduli_along_x_y_z_GPa": [107, 91.0, 81.7], "linear_compressibilities_along_x_y_z_per_TPa": [4.16, 6.2, 9.62], "longitudinal_sound_speed_km_per_s": 5.08, "transverse_sound_speed_km_per_s": 3.06, "mean_sound_speed_km_per_s": 3.39, "debye_temperature_K": 420, "minimum_lattice_thermal_conductivity_W_per_m_K": 1.1}, "measured": ["Measured: density 4.065 g/cm³ (triclinic, calculated from X-ray cell)."], "ground_state": {"method": "r²SCAN", "program": "dft", "energy_above_hull_meV_per_atom": 0, "magnetic_order": "none"}, "run_times": {"this_property": ["r²SCAN relaxation in a fixed cell for the elastic constants, 13 runs (22 atoms, 75 k-points): from 11 s (1 step) to 30 s (5 steps) on 16 vCPUs (AMD EPYC), summing to 5.2 min."]}}